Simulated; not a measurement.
{"material": "amorphous Si₇₉B₂₁ oxynitride with 20% N", "nominal_atomic_percent": {"B": 7.71, "N": 12.65, "O": 50.62, "Si": 29.02}, "how_its_cells_were_made": "The learned potential PET-MAD-S 1.6 cooled 6 melts of about 98 atoms (starting temperature 4100 to 4500 K) at 110 to 120 K/ps, with its pressure corrected to DFT's, to 45% of their starting temperature, and then to 300 K in a few ps. VASP, in r²SCAN+rVV10 without spin, then relaxed each glass's atoms and volume at 0 K. Springs kept the hot anions from pairing. So fast a quench leaves more disorder than a real glass has, and the composition may really crystallise or unmix.", "caution": "Some of these results are doubtful; see the notes after them.", "cell": "Number 6 of 6. One cell's values scatter about the glass's.", "atoms_in_the_cell": {"B": 7, "N": 13, "O": 49, "Si": 29}, "structure": {"method": "A learned potential's quench, last relaxed in r²SCAN+rVV10 by our DFT code.", "cubic_cell_side_angstrom": 11.324, "positions_angstrom": {"B": [[3.35, 3.88, 3.84], [3.44, 0.26, 2.03], [8.54, 1.43, 5.81], [8.8, 10.58, 6.91], [5.2, 0.98, 5.76], [4.79, 6.59, 11.21], [11.24, 2.67, 2.1]], "N": [[4.57, 1.08, 1.75], [5.66, 6.59, 10.05], [9.57, 5.05, 11.23], [7.32, 4.69, 1.42], [8.41, 11.32, 9.51], [11.1, 0.66, 9.89], [7.9, 9.53, 6.59], [10.93, 2.35, 0.75], [8.35, 2.56, 11.08], [5.39, 10.98, 5.62], [3.89, 3.78, 2.48], [6.47, 0.33, 10.94], [5.21, 2.29, 5.93]], "O": [[2.77, 0.31, 3.23], [7.92, 2.51, 5.37], [10.57, 5.78, 8.57], [0.66, 8.0, 8.43], [4.16, 7.24, 3.04], [2.04, 8.6, 1.85], [11.09, 7.53, 4.13], [10.54, 3.64, 2.77], [3.99, 4.23, 9.34], [2.74, 2.8, 4.4], [6.05, 10.65, 8.27], [6.93, 9.0, 10.08], [2.39, 5.97, 1.6], [6.48, 4.68, 5.28], [0.62, 6.31, 6.39], [4.97, 6.84, 5.6], [9.31, 0.23, 0.63], [1.51, 9.16, 10.7], [10.64, 3.26, 9.6], [7.31, 6.84, 6.68], [0.9, 1.98, 2.72], [2.39, 7.32, 4.82], [4.09, 1.74, 10.36], [9.81, 7.73, 6.91], [8.45, 6.85, 9.45], [10.01, 10.65, 7.51], [1.86, 2.5, 9.25], [10.93, 7.21, 10.7], [7.75, 7.2, 0.49], [9.35, 6.55, 2.3], [10.33, 9.47, 9.84], [4.15, 7.66, 0.46], [0.9, 5.22, 4.04], [3.06, 10.78, 0.97], [7.97, 0.46, 6.69], [0.48, 10.87, 1.08], [6.2, 2.71, 3.47], [6.54, 4.05, 9.95], [0.07, 1.81, 7.5], [1.08, 0.98, 5.18], [8.54, 7.77, 4.59], [4.55, 5.32, 0.38], [5.84, 2.72, 0.74], [2.57, 3.67, 0.14], [5.62, 5.22, 7.69], [3.54, 5.01, 4.56], [9.67, 5.36, 4.59], [9.82, 1.1, 5.48], [11.12, 3.31, 5.4]], "Si": [[3.81, 6.61, 4.5], [10.86, 4.33, 4.2], [9.63, 6.83, 3.84], [5.13, 2.63, 2.3], [11.22, 1.79, 5.91], [8.45, 5.84, 1.14], [7.18, 7.41, 10.32], [8.38, 7.92, 6.2], [8.15, 0.88, 10.97], [3.14, 3.05, 10.06], [6.89, 10.54, 9.65], [9.87, 6.18, 9.99], [0.3, 2.09, 9.07], [9.89, 3.37, 11.05], [1.91, 1.51, 3.89], [5.44, 5.02, 9.27], [5.16, 1.25, 0.14], [0.94, 6.64, 4.84], [0.26, 8.46, 9.93], [7.11, 3.71, 0.14], [10.0, 10.87, 9.15], [6.53, 10.61, 6.72], [10.87, 0.66, 0.31], [3.29, 4.68, 1.17], [3.16, 7.42, 1.76], [1.73, 9.85, 0.83], [6.08, 5.87, 6.3], [11.07, 6.95, 7.56], [6.38, 3.07, 5.07]]}}, "density": {"method": "The volume that VASP's r²SCAN+rVV10 gave after the learned potential's quench.", "known_error": "It was 4% from the measured density (root mean square) in 45 oxide glasses and dense films.", "caution": "Some of these results are doubtful; see the notes after them.", "g_per_cm3": 2.12, "notes_on_the_results": {"caution": ["In this cell, 9.4% of the volume lies over 2.2 Å from any atom, where another cell of this glass has 2%. Such holes can put the density, the conductivity and the dielectric constants far under a dense film's."]}}, "thermal_conductivity": {"method": "Calculated by the harmonic theory of Allen and Feldman, in r²SCAN+rVV10 without spin, by our plane-wave PAW DFT code. That relaxed the cell's atoms again at its volume, to 0.003 eV/Å, and found its force constants by perturbation theory, at 500 eV and Γ. They were interpolated to 4×4×4 wavevectors, with the long-ranged forces of the Born charges. A mode's diffusivity sums its couplings to the others by the heat flux, and we gave that sum's delta function a Gaussian's standard deviation of 1.8 meV, which is four spacings of the lower half of the modes. The modes have Bose–Einstein statistics, and the structure is frozen at every temperature. Anharmonicity, the long free paths of sound waves, any electrons' heat and a film's interfaces are left out.", "known_error": "It usually reads low, and it failed its check on films. For about 55 bulk oxide glasses at room temperature, it gave a median 0.8 of the measured value, and 0.65 to 1.1 for eight in ten. About a quarter of those were measured as diffusivities, which we multiplied by our own heat capacities. For 19 oxide and nitride films the median was 0.8 too, but that range was 0.5 to 1.6, and it predicted the changes between one laboratory's films no better than assuming none. In–Zn and In–Ga–Zn oxides read 0.45 to 0.75, and no oxide of Hf or Zr could be checked. Other temperatures are nearly unchecked, and the cold values can be much lower still, as Si₃N₄'s was at 100 K.", "at_300_k_w_per_m_k": 0.773, "along_x_y_and_z_at_300_k_w_per_m_k": [0.741, 0.765, 0.813], "by_temperature_w_per_m_k": {"100 K": 0.359, "150 K": 0.513, "200 K": 0.624, "250 K": 0.708, "300 K": 0.773, "400 K": 0.864, "500 K": 0.922, "600 K": 0.96}}, "dielectric_response": {"method": "Perturbation theory in r²SCAN+rVV10 by our DFT code, on a shifted 2×2×2 mesh, with the ions' part from the harmonic modes at Γ. One soft mode can dominate that part in a cell.", "known_error": "These weren't themselves checked against measurements. In 356 oxide cells both constants were a median 2% above those of a method in VASP, whose static constant erred by about 25% against measured oxides. That one was 1.6 to 1.8 times too high for five of nine films with much La or Zr, and only 0.4 to 0.6 of the four highest measured constants, those of Nb₂O₅, SrTa₂O₆, LaLuO₃ and a bismuth borate.", "electronic_dielectric_constant": 2.29, "static_dielectric_constant": 3.94, "mean_born_charges_e": {"B": 1.93, "N": -1.85, "O": -1.64, "Si": 3.13}}, "notes_on_the_results": {"caution": ["In this cell, as last relaxed in r²SCAN+rVV10 by our DFT code, boron has only two neighbours within 2 Å at 1 of 7 sites. The learned potential's fast quench often leaves such atoms, which a real glass needn't have. In r²SCAN+rVV10, cells with them typically have a harmonic mode at 1,800 to 2,100 cm⁻¹, which cells without them lack."]}, "run_times": ["r²SCAN+rVV10 relaxation, perturbation theory with a field and Allen–Feldman sums in our DFT code (98 atoms): 259 s on 16 vCPUs (AMD EPYC)."]}